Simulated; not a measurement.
{"reaction": "[Si(C₂H₃O₂)(OH)₃] + C₂H₄O₂ ⇌ [Si(C₂H₃O₂)₂(OH)₂(H₂O)]", "what": "Exchange of hydroxide, oxide or water for C₂H₄O₂, to give Si(IV) with 2 × acetate, at a net charge of 0", "ligand": {"name": "acetate", "as_a_neutral_molecule": "C₂H₄O₂", "SMILES_without_its_movable_protons,_and_with_its_donors_numbered": "[O-:1]C(C)=[O:2]"}, "about": "An equilibrium in water at 25 °C and infinite dilution, of the sort that decides what wet etches, cleans and polishes dissolve and keep in solution. A complex here has one central atom, and is given in its lowest form found, with whatever number of bound waters that has. Ions and ligands are crossed to fill series, so many of these species would really precipitate, polymerise or react further, or form too slowly to be seen, and none of that is considered.", "series": ["Exchange of hydroxide, oxide or water for C₂H₄O₂, to give M(IV) with 2 × acetate, at a net charge of 0", "Exchange of hydroxide, oxide or water for L, with a charge of 0, to give Si(IV) with 2 × L, at a net charge of 0", "Exchange of hydroxide, oxide or water for C₂H₄O₂, to give Si(IV) with n × acetate, at a net charge of 0", "Exchange of hydroxide, oxide or water for C₂H₄O₂, to give Si(IV) with 2 × acetate, at a net charge of q"], "method": {"solvent": "There are two models of the water, both inside a continuum. The fuller one gives each solute 12 explicit outer waters, beyond any that are bound to its centre. The other has no outer waters. The continuum has no hydrogen bonds, and hydrates small or highly charged ions too weakly, so without outer waters a reaction that neutralises charge is often too favourable by many powers of ten.", "structures": "The learned potential OrbMol-v2, with a cheap continuum and corrections from DFT, searched the number of bound waters, the donors, the protons' places, the shape and the conformation. The lowest forms were then relaxed in B3LYP-D4 by PySCF, in C-PCM water with SMD's radii, with def2-SVP on H to F, def2-TZVP on heavier atoms (less the main groups' f functions), and diffuse functions on N, chalcogens and halogens. They were ranked by their free energy in ωB97M-V, the main method, less 8 kJ/mol for each bound water, which is our estimate of its gain from outer waters. The lowest was given outer waters, as were any close second and any likely form with one or two more bound waters, which may last only among outer ones. The lowest of those was then taken, by that method and the potential's vibrations, or by DFT's own where those were in doubt. It's used in every method. The model with no outer waters uses the form from which that cluster was begun, which needn't be its own lowest. Except under its clusters, a species is described below as it is with no outer waters.", "outer_waters": "The learned potential searched about 250 arrangements of the outer waters on that form, and B3LYP-D4 relaxed the whole of the likeliest cluster in which the solute keeps its protons and ligands. Its vibrations are from one-sided differences of DFT's forces, less the potential's estimate of their anharmonic error. A solute X has the chemical potential of X(H₂O)₁₂, less that of (H₂O)₁₂ at a twelfth of the liquid's concentration. One minimum so stands for the liquid's many arrangements. Bound waters may come off as it relaxes, which leaves more than 12 outer ones, and those further ones are subtracted at water's own chemical potential. The solute's conformation isn't searched again among the waters, so it may keep an inner hydrogen bond that they would really open. A free ligand, or an ion with only water's ligands, usually has the mean of two or three independent searches. Any CCSD(T) value with outer waters is ωB97M-V's, plus what CCSD(T) changes in the reaction without them, in which each proton is for this counted as H₃O⁺ less H₂O. There is none if a species has another form among the waters.", "free_energies": "All methods share the terms for nuclear motion: a rigid rotor with B3LYP-D4's unscaled harmonic vibrations, from differences of its forces, with Grimme's free-rotor entropy for modes under about 100 cm⁻¹. Small imaginary wavenumbers, which waters' nearly free turns often give, count as real. The terms include the spin's multiplicity and the symmetry number, which for a complex and its clusters is that of its donors on the nearest ideal polyhedron, halved if it's chiral and its ligand isn't. A linear complex has the whole molecule's, if that is larger. Other forms, conformers and orbital degeneracy aren't counted. Solutes are at 1 mol/L, and water is the pure liquid.", "energies": "Final energies are single points by PySCF, in the def2-TZVPD basis with density fitting, in SMD's continuum of water at 25 °C, with SMD18's radii for Br and I and at least 2 Å for each metal. Elements past Kr have def2's scalar-relativistic core potentials, and there is no other relativity, no spin–orbit coupling and no counterpoise correction. The second continuum is C-PCM, with 1.2 times the van der Waals radii (1.32 Å for H, and at least 2.4 Å for metals) and no surface tensions. The values in a vacuum are on the same structures. There most ions with two or more negative charges don't bind their last electrons, which only the basis holds in. CCSD(T) is a composite estimate of its basis limit in a vacuum, with ωB97M-V's solvation energy added: Hartree–Fock in quadruple zeta, MP2's correlation extrapolated from triple and quadruple zeta (both by PySCF), and Psi4's DLPNO-CCSD(T) less its local MP2 in triple zeta, with its normal cut-offs, but for a tight one on pairs and looser ones on triples. The bases are jun-cc-pV(n+d)Z for H, B to F and Al to Cl, cc-pwCVnZ for the d block, and aug-cc-pwCVnZ less its highest diffuse shell for the heavier p block, with core potentials from Cu on. The d block's outer cores and the heavier p block's d shells are correlated, and other cores are frozen. On 14 small reactions of ours, the local approximation was 0.014 eV (0.6% of their mean size) from canonical CCSD(T) on average, and at most 0.04 eV (3%), and bound every complex a little too weakly.", "water": "With outer waters, a water molecule's chemical potential is the step from (H₂O)₁₂ to (H₂O)₁₃, by the means of about 16 searches of each. Without them, it's that of one molecule in the continuum, at 55.34 mol/L.", "properties": "Charges, spins and Wiberg's bond orders are of ωB97M-V's orbitals in SMD, in intrinsic atomic orbitals that are built on the free atoms' Hartree–Fock orbitals. The frontier levels are that calculation's too, where the lowest empty one is often a diffuse state, and the dipole is about the centre of mass.", "tests": "Of 464 species that were searched again with twice the starts, 13 came out over 14 kJ/mol lower with outer waters, which is 2.5 powers of ten in a constant, and 13 as much higher. The largest fall was 25 kJ/mol. Of 925 searches of outer waters on ions that had several, 1 ended over 25 kJ/mol above their middle one, or the lower of two. Such a stray is left out, but wouldn't be noticed in a complex with a ligand, which nearly always has only one. In 189 reactions with no outer waters, ωB97M-V/def2-QZVPPD was 2.9 kJ/mol from the main method on average (4.2% of their free energies' mean size). In 189 reactions with no outer waters, ωB97M-V by Psi4 was 0.9 kJ/mol from the main method on average (1.3% of their free energies' mean size).", "runs": "The runs below include those on rival forms, whose warnings needn't apply to the forms that are used."}, "results": [{"model": "with 12 outer waters", "equation": "[Si(C₂H₃O₂)(OH)₃] + C₂H₄O₂ ⇌ [Si(C₂H₃O₂)₂(OH)₂(H₂O)]", "known_error": "We found too few measured constants of this sort to check it. As a rough guide, this is the check of our binding constants. Against 553 binding constants that were measured, or follow from measured constants, ωB97M-V's values with 12 outer waters were 2.5 powers of ten off on average (50% of their mean size), with a mean error of +1.8.", "scatter": "Independent searches of one solute's outer waters scatter by about 6 kJ/mol, which here is a standard deviation of about 1.5 in the value.", "log₁₀ K of exchange": {"ωB97M-V": -8.2, "PBE0-D3(BJ)": -10.2, "r²SCAN-D4": -9.1}, "agreement": "The 3 methods agree in sign, and span 2.0, or 24% of ωB97M-V's value. They share the structures and the model of the water, whose errors aren't in that spread."}, {"model": "with no outer waters", "equation": "[Si(C₂H₃O₂)(OH)₃] + C₂H₄O₂ ⇌ [Si(C₂H₃O₂)₂(OH)₂] + H₂O", "known_error": "We found too few measured constants of this sort to check it. As a rough guide, this is the check of our binding constants. Against 553 binding constants that were measured, or follow from measured constants, ωB97M-V's values with no outer waters were 9.3 powers of ten off on average (185% of their mean size), with a mean error of +9.3.", "log₁₀ K of exchange": {"ωB97M-V": -4.8, "PBE0-D3(BJ)": -5.1, "r²SCAN-D4": -5.1, "LC-ωPBE-D3(BJ)": -5.0, "CCSD(T)": -4.7}, "agreement": "The 5 methods agree in sign, and span 0.4, or 8% of ωB97M-V's value. They share the structures and the model of the water, whose errors aren't in that spread.", "in_another_continuum": {"ωB97M-V in C-PCM": -4.9}}], "free_energy's_parts_kJ_per_mol": {"ωB97M-V energy in a vacuum": 8.4, "ωB97M-V SMD solvation": 4.1, "B3LYP-D4 nuclear motion, with spin and symmetry": 15.0, "total with no outer waters": 27.5, "ωB97M-V change to the model with outer waters": 19.5, "total with 12 outer waters": 46.9}, "species": [{"species": "[Si(C₂H₃O₂)(OH)₃]", "spin": "singlet", "coordination_number": 4, "shape": "tetrahedral", "bonds_to_the_centre": [{"donor": "carboxyl O of C₂H₃O₂", "B3LYP-D4_lengths_Å": [1.681], "ωB97M-V_bond_orders": [0.61]}, {"donor": "OH", "B3LYP-D4_lengths_Å": [1.618, 1.626, 1.626], "ωB97M-V_bond_orders": [0.78, 0.77, 0.77]}], "ωB97M-V_charges_e": {"Si": 1.97, "C₂H₃O₂": -0.54, "OH, on average": -0.48}, "most_positive_proton": {"on": "O", "ωB97M-V_charge_e": 0.433, "B3LYP-D4_bond_length_Å": 0.969}, "ωB97M-V_levels_eV": {"highest filled": -10.898, "lowest empty": 0.65}, "ωB97M-V_dipole_D": 0.97, "ωB97M-V_SMD_solvation_energy_kJ_per_mol": -56.7, "CCSD_T1_diagnostic": 0.0132, "B3LYP-D4_zero_point_energy_kJ_per_mol": 245.2, "symmetry_number": 3, "searched": {"relaxations by the learned potential": 528, "constitutions ranked by DFT": 23, "forms that DFT began to relax": 12}, "other_forms": [{"form": "[Si(C₂H₃O₂)(OH)₃(H₂O)]", "spin": "singlet", "shape": "trigonal bipyramidal", "donors": {"carboxyl O of C₂H₃O₂": 1, "OH": 3, "H₂O": 1}, "free_energy_above_it_with_no_outer_waters_kJ_per_mol": {"ωB97M-V": 37.5, "PBE0-D3(BJ)": 37.3, "r²SCAN-D4": 34.1, "LC-ωPBE-D3(BJ)": 39.4}}], "its_clusters_with_outer_waters": [{"hydrogen_bonds_given_to_the_outer_waters": 3, "hydrogen_bonds_taken_from_them": 4, "ωB97M-V_charge_on_them_e": 0.14, "B3LYP-D4_bonds_to_the_centre_Å": {"carboxyl O of C₂H₃O₂": [1.683], "OH": [1.617, 1.623, 1.631]}, "ωB97M-V_chemical_potential_less_that_with_no_outer_waters_kJ_per_mol": 0.2}]}, {"species": "C₂H₄O₂", "spin": "singlet", "the_ligands'_movable_protons_are_on": {"carboxyl O": 1}, "most_positive_proton": {"on": "O", "ωB97M-V_charge_e": 0.427, "B3LYP-D4_bond_length_Å": 0.976}, "ωB97M-V_most_negative_donor's_charge_e": -0.61, "ωB97M-V_levels_eV": {"highest filled": -10.77, "lowest empty": 0.988}, "ωB97M-V_dipole_D": 2.73, "ωB97M-V_SMD_solvation_energy_kJ_per_mol": -27.4, "CCSD_T1_diagnostic": 0.0145, "B3LYP-D4_zero_point_energy_kJ_per_mol": 159.4, "symmetry_number": 1, "searched": {"relaxations by the learned potential": 132, "constitutions ranked by DFT": 1, "forms that DFT began to relax": 3}, "its_clusters_with_outer_waters": [{"hydrogen_bonds_given_to_the_outer_waters": 1, "hydrogen_bonds_taken_from_them": 2, "ωB97M-V_charge_on_them_e": 0.03, "ωB97M-V_chemical_potential_less_that_with_no_outer_waters_kJ_per_mol": 9.3}, {"hydrogen_bonds_given_to_the_outer_waters": 1, "hydrogen_bonds_taken_from_them": 3, "ωB97M-V_charge_on_them_e": -0.03, "ωB97M-V_chemical_potential_less_that_with_no_outer_waters_kJ_per_mol": 13.1}, {"hydrogen_bonds_given_to_the_outer_waters": 1, "hydrogen_bonds_taken_from_them": 2, "ωB97M-V_charge_on_them_e": 0.03, "ωB97M-V_chemical_potential_less_that_with_no_outer_waters_kJ_per_mol": 9.5}]}, {"species": "[Si(C₂H₃O₂)₂(OH)₂]", "spin": "singlet", "coordination_number": 4, "shape": "tetrahedral", "bonds_to_the_centre": [{"donor": "carboxyl O of C₂H₃O₂", "B3LYP-D4_lengths_Å": [1.667, 1.667], "ωB97M-V_bond_orders": [0.64, 0.64]}, {"donor": "OH", "B3LYP-D4_lengths_Å": [1.612, 1.612], "ωB97M-V_bond_orders": [0.8, 0.8]}], "ωB97M-V_charges_e": {"Si": 1.97, "C₂H₃O₂, on average": -0.52, "OH, on average": -0.46}, "most_positive_proton": {"on": "O", "ωB97M-V_charge_e": 0.436, "B3LYP-D4_bond_length_Å": 0.97}, "ωB97M-V_levels_eV": {"highest filled": -10.902, "lowest empty": 0.703}, "ωB97M-V_dipole_D": 2.5, "ωB97M-V_SMD_solvation_energy_kJ_per_mol": -49.2, "CCSD_T1_diagnostic": 0.014, "B3LYP-D4_zero_point_energy_kJ_per_mol": 343.7, "symmetry_number": 2, "searched": {"relaxations by the learned potential": 660, "constitutions ranked by DFT": 36, "forms that DFT began to relax": 21}, "other_forms": [{"form": "[Si(C₂H₃O₂)₂(OH)₂(H₂O)]", "spin": "singlet", "shape": "trigonal bipyramidal", "donors": {"carboxyl O of C₂H₃O₂": 2, "OH": 2, "H₂O": 1}, "free_energy_above_it_with_no_outer_waters_kJ_per_mol": {"ωB97M-V": 24.1, "PBE0-D3(BJ)": 12.7, "r²SCAN-D4": 8.0, "LC-ωPBE-D3(BJ)": 18.3}}], "B3LYP-D4_harmonic_wavenumbers_cm⁻¹": "27 45 51 63 97 104 106 115 150 244 268 277 291 304 308 402 430 598 603 622 641 722 746 779 793 904 961 969 1009 1017 1025 1046 1047 1236 1263 1366 1369 1409 1409 1416 1416 1745 1745 3050 3050 3131 3131 3182 3183 3799 3801", "B3LYP-D4_atoms_Å": "Si 0.000 0.000 0.000; O 1.924 0.400 -2.222; C 0.897 -0.173 -2.531; C 0.555 -0.697 -3.888; O -0.076 -0.395 -1.618; H -0.387 -0.239 -4.226; H 0.386 -1.783 -3.820; H 1.362 -0.481 -4.597; O 0.487 -2.910 0.306; C 1.375 -2.195 0.730; C 2.654 -2.654 1.349; O 1.269 -0.847 0.671; H 2.741 -2.227 2.360; H 2.689 -3.749 1.392; H 3.498 -2.267 0.757; O 0.239 1.572 0.264; O -1.423 -0.342 0.676; H 1.018 2.016 -0.106; H -1.746 -1.256 0.696", "forms_compared_with_outer_waters": {"about": "Each is from its own search, and as DFT left it. Their free energies are by ωB97M-V and the learned potential's vibrations, and are unsure by about 10 kJ/mol. ", "forms": [{"form": "[Si(C₂H₃O₂)₂(OH)₂(H₂O)]", "spin": "singlet", "shape": "trigonal bipyramidal", "donors": {"carboxyl O of C₂H₃O₂": 2, "OH": 2, "H₂O": 1}, "free_energy_kJ_per_mol": 0}, {"form": "[Si(C₂H₃O₂)₂(OH)₂]", "spin": "singlet", "shape": "tetrahedral", "donors": {"carboxyl O of C₂H₃O₂": 2, "OH": 2}, "free_energy_kJ_per_mol": 2}]}, "its_clusters_with_outer_waters": [{"its_form_in_this_cluster": {"form": "[Si(C₂H₃O₂)₂(OH)₂(H₂O)]", "spin": "singlet", "shape": "trigonal bipyramidal", "donors": {"carboxyl O of C₂H₃O₂": 2, "OH": 2, "H₂O": 1}}, "hydrogen_bonds_given_to_the_outer_waters": 3, "hydrogen_bonds_taken_from_them": 6, "ωB97M-V_charge_on_them_e": 0.06, "B3LYP-D4_bonds_to_the_centre_Å": {"carboxyl O of C₂H₃O₂": [1.721, 1.834], "OH": [1.64, 1.643], "H₂O": [1.836]}, "ωB97M-V_chemical_potential_less_that_with_no_outer_waters_kJ_per_mol": 21.3}], "the_first_cluster's_B3LYP-D4_atoms_Å": "Si 0.000 0.000 0.000; O -0.243 -2.119 2.208; C 0.490 -1.167 2.440; C 1.164 -0.927 3.756; O 0.764 -0.243 1.522; H 0.854 0.053 4.149; H 2.254 -0.889 3.606; H 0.909 -1.719 4.469; O -3.038 -1.109 -0.016; C -2.733 -0.281 0.863; C -3.711 0.158 1.911; O -1.557 0.268 0.933; H -3.259 0.044 2.908; H -4.641 -0.418 1.843; H -3.925 1.229 1.770; O -0.023 1.581 -0.435; O -0.616 -1.196 -0.942; O 1.644 -0.340 -0.743; H 0.693 1.974 -0.998; H -1.584 -1.342 -0.776; H 2.426 0.292 -0.534; H 1.736 -0.612 -1.711; O 1.656 1.435 -4.338; H 0.778 1.495 -4.744; H 1.734 0.501 -4.027; O 0.436 -5.111 -1.688; H -0.018 -4.840 -0.847; H 1.360 -5.259 -1.438; O 2.684 1.855 2.211; H 2.119 2.663 2.297; H 2.041 1.130 2.107; O 3.515 1.368 -0.328; H 3.094 2.038 -0.911; H 3.308 1.663 0.597; O -0.015 -2.791 -3.107; H 0.207 -3.654 -2.682; H -0.296 -2.231 -2.348; O 1.829 2.771 -1.995; H 1.762 2.353 -2.896; H 1.703 3.722 -2.126; O 1.993 -1.063 -3.238; H 1.325 -1.803 -3.326; H 2.866 -1.464 -3.370; O 0.999 3.999 2.485; H 1.001 4.558 1.693; H 0.109 3.562 2.485; O -0.899 -4.371 0.572; H -0.607 -3.553 1.017; H -1.861 -4.230 0.408; O -3.606 -3.828 0.220; H -3.961 -4.117 -0.634; H -3.545 -2.851 0.148; O -2.146 3.302 -0.176; H -1.874 4.150 -0.558; H -1.392 2.688 -0.351; O -1.456 2.778 2.469; H -1.353 1.833 2.257; H -1.812 3.135 1.624"}], "run_times": ["a search by a learned potential (OrbMol-v2, with a cheap continuum), with single points by B3LYP-D4 in C-PCM water in PySCF, 3 runs (3 to 20 atoms): 18 to 192 s each on 8 vCPUs (AMD EPYC).", "relaxation of the likeliest forms by B3LYP-D4 in C-PCM water, in PySCF, 6 runs (14 to 25 atoms): 87 to 558 s each on 8 vCPUs (AMD EPYC, Intel Xeon).", "a search by a learned potential (OrbMol-v2, with a cheap continuum), with single points and forces by B3LYP-D4 in C-PCM water in PySCF, 2 runs (20 atoms): 248 to 398 s each on 8 vCPUs (AMD EPYC, Intel Xeon).", "relaxation of the likeliest forms by B3LYP-D4 in C-PCM water, in PySCF, 2 runs (3 to 8 atoms): 17 to 38 s each on 4 vCPUs (AMD EPYC).", "vibrations by B3LYP-D4 in C-PCM water, in PySCF, 2 runs (3 to 8 atoms): 5 to 56 s each on 4 vCPUs (AMD EPYC).", "def2-TZVPD single points in PySCF, in four functionals in SMD water, and in ωB97M-V also in C-PCM and a vacuum, 16 runs (3 to 25 atoms): 11 to 1,342 s each on 4 vCPUs (AMD EPYC).", "vibrations by B3LYP-D4 in C-PCM water, in PySCF, 4 runs (14 to 22 atoms): 164 to 455 s each on 16 vCPUs (AMD EPYC, Intel Xeon).", "a search for forms with more bound waters by a learned potential (OrbMol-v2, with a cheap continuum), with single points by B3LYP-D4 in C-PCM water in PySCF, 2 runs (20 to 25 atoms): 74 to 98 s each on 8 vCPUs (AMD EPYC).", "a search of outer waters by a learned potential (OrbMol-v2, with a cheap continuum), 6 runs (44 to 58 atoms): 580 to 1,208 s each on 32 vCPUs (AMD EPYC).", "relaxation with outer waters by B3LYP-D4 in C-PCM water, in PySCF, 6 runs (44 to 58 atoms): 288 to 1,068 s each on 16 vCPUs (AMD EPYC, Intel Xeon).", "vibrations with outer waters by B3LYP-D4 in C-PCM water, in PySCF, 8 runs (44 to 58 atoms): 1,165 to 2,052 s each on 32 vCPUs (AMD EPYC, Intel Xeon).", "def2-TZVPD single points in PySCF, in three functionals in SMD water (50 atoms): 907 s on 16 vCPUs (AMD EPYC).", "def2-TZVPD single points in PySCF, in three functionals in SMD water, 3 runs (44 atoms): 1,020 to 1,484 s each on 8 vCPUs (AMD EPYC, Intel Xeon).", "a search by a learned potential (OrbMol-v2, with a cheap continuum), with single points by B3LYP-D4 in C-PCM water in PySCF (25 atoms): 307 s on 16 vCPUs (AMD EPYC).", "a search by a learned potential (OrbMol-v2, with a cheap continuum), with single points and forces by B3LYP-D4 in C-PCM water in PySCF, 2 runs (25 atoms): 394 to 410 s each on 16 vCPUs (AMD EPYC, Intel Xeon).", "def2-TZVPD single points in PySCF, in three functionals in SMD water, 2 runs (55 to 58 atoms): 686 to 778 s each on 32 vCPUs (AMD EPYC)."]}